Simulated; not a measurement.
{"material": "amorphous SiO₂/largely crystalline HfO₂ with an oxide layer of 75% Mg and 25% Y", "family": "dipole layers between amorphous silica and largely crystalline hafnia", "design": {"dopant": "Mg", "codopant": "Y", "share": 25}, "added_cations_1e14_per_cm2": {"Mg": 5.44, "Y": 1.81}, "method": "Learned potentials made this structure. NEP89 quenched the two films, and PET-MAD relaxed them, and then, with every mass set to 25 u, melted the middle of the stack at 5000 K, held it at 3200 K for 4.5 ps, cooled it to 1400 K in 9 ps and then to 100 K, and relaxed it. r²SCAN at 500 eV (PAW, Γ point, dipole correction) then relaxed it for up to 12 steps, towards 0.12 eV/Å. Atoms tagged 0 stayed where the potentials put them, and those tagged 2 moved as one body. The undoped stacks' and crystalline oxides' values were calculated beforehand in the DFT code, with the same PAW files. A threshold shift is the vacuum step of a blank, which is the same stack with a layer of HfO₂, less this stack's.", "check_against_measurements": "This method missed its check: for six elements, differences between mean shifts were 0.32 V off, where 0.25 was allowed and predicting no change gives 0.44. That supports a large change's direction, and not its size. The other quantities are unchecked. Measured with Y alone, in other stacks: −0.14 V for 0.1 nm of its oxide, and −0.22 V for 0.7 nm (Zheng et al., IEEE Transactions on Electron Devices, 2022).", "limits": "There is no silicon channel, gate metal or fixed charge, and the layer was put at the interface by hand. The potentials have no explicit long-range electrostatics. PET-MAD's energies favour large dipoles more than r²SCAN's do, so it probably exaggerates differences between layers. The slab's free faces can set its gap. The melt's height is fixed by an assumed volume for each oxide, which the added thickness mostly repeats.", "note": "This is one small glass. Its step scatters from glass to glass by 0.6 to 1.2 V, depending on the layer, so only the mean of many is a prediction. A state's shares are as the DFT code divides it among the atoms, and another division would give other shares.", "zero_of_the_shifts": "The blank only adds HfO₂ to HfO₂, which should shift nothing, yet its vacuum step lies 0.26 ± 0.05 V from that of the stack with no layer, for an unknown cause. So the zero of these shifts is unsure by about that much, and those from the blank were mostly more negative than the measured ones.", "threshold_shift_of_all_cells_V": {"mean": -0.3, "standard_error": 0.068, "cells": 128, "mean_from_the_stack_with_no_layer": -0.035}, "r2SCAN": {"vacuum_step_hafnia_less_silica_eV": -1.421, "slab_gap_eV": 4.456, "highest_filled_state_shares": {"O": 0.94, "Si": 0.04, "Hf": 0.0, "Mg": 0.01, "Y": 0.0}, "lowest_empty_state_shares": {"O": 0.4, "Si": 0.0, "Hf": 0.6, "Mg": 0.0, "Y": 0.0}, "threshold_shift_V": 0.405, "largest_force_left_eV_per_angstrom": 0.11, "dopants": {"Mg": {"effective_coordination_number": 3.95, "oxygen_bond_angstrom": 1.995, "share_of_its_oxygens_on_Si": 0.5, "share_of_its_oxygens_on_Hf": 0.55}, "Y": {"effective_coordination_number": 5.43, "oxygen_bond_angstrom": 2.249, "share_of_its_oxygens_on_Si": 0.5, "share_of_its_oxygens_on_Hf": 0.7}}, "Si_O_Si_bridges": 42, "oxygens_on_one_Si": 12, "O_O_bonds": 0}, "structure_from_the_learned_potentials": {"cell_angstrom": [10.5, 10.5, 28.0], "elements": "O Si O O O Si Si Si Si O O Si O O O O Si O O O O O O Si O Si O O O O O Si O O O O Si O O Si O O Si O Si Si O O O Si Si Si Si O Si Si O Si O O O Si Si O O O O O O O O O O Hf O O O Hf Hf Hf O O O Hf O O O O Hf Hf Hf Hf O Hf Hf O O O O O Hf Hf O O O Hf Hf Hf O O O O O O O Hf O O O O O O O Hf O O Hf Hf Hf O O Hf O O O O Hf O O O O O O Hf O O Mg Mg Mg Mg Mg O O O O Y O O Mg Y O", "tags": "10011101111111000001100011010111011110101011100001010001110100000111000122221112212121111111212211222121222122221112111221121212211122112211221211111111111111111", "positions_angstrom": [[5.151, 9.512, 12.331], [4.524, 10.298, 5.808], [1.972, 4.996, 6.354], [3.279, 10.483, 9.794], [0.888, 3.02, 12.717], [1.018, 2.261, 11.281], [3.104, 3.962, 6.925], [0.356, 6.013, 11.442], [5.829, 8.585, 11.14], [1.12, 9.183, 9.58], [7.976, 6.419, 13.021], [2.056, 9.888, 10.722], [6.363, 0.954, 14.0], [7.496, 2.524, 10.088], [4.598, 0.019, 7.446], [3.506, 0.895, 5.145], [0.924, 6.164, 6.82], [7.426, 4.479, 6.201], [9.435, 8.549, 8.518], [0.79, 6.269, 12.981], [7.431, 8.838, 11.22], [1.912, 10.171, 6.75], [0.801, 6.593, 8.389], [9.848, 1.529, 6.153], [2.452, 8.826, 11.836], [7.561, 7.431, 14.256], [3.828, 8.836, 5.584], [10.016, 2.295, 10.648], [4.62, 3.964, 6.257], [3.633, 6.099, 13.089], [1.712, 5.384, 10.737], [0.219, 7.897, 9.239], [3.237, 8.404, 8.103], [8.335, 0.728, 12.121], [4.16, 4.719, 10.859], [5.436, 7.04, 11.498], [5.193, 10.387, 13.736], [7.57, 10.186, 7.402], [9.64, 4.971, 11.487], [2.565, 8.672, 6.628], [9.819, 9.087, 12.718], [9.697, 3.078, 6.559], [8.621, 1.494, 10.672], [5.724, 4.677, 13.036], [8.162, 5.011, 12.173], [2.15, 1.126, 6.028], [9.974, 0.565, 7.466], [9.91, 5.659, 6.436], [6.497, 2.114, 6.789], [2.828, 4.415, 9.973], [7.138, 0.727, 6.218], [8.361, 9.547, 12.373], [8.919, 4.444, 6.907], [8.658, 4.427, 8.526], [4.135, 9.626, 8.731], [7.361, 4.048, 9.463], [5.34, 8.98, 9.643], [4.837, 5.616, 12.05], [6.092, 4.233, 8.404], [1.387, 0.7, 11.399], [2.488, 2.455, 6.924], [8.942, 10.105, 8.284], [6.124, 3.7, 6.86], [1.508, 7.546, 6.146], [8.492, 1.073, 5.373], [7.215, 4.969, 10.804], [8.692, 0.216, 9.72], [10.295, 7.267, 10.645], [3.309, 4.565, 8.39], [6.03, 0.002, 5.272], [0.724, 1.404, 5.296], [2.151, 2.966, 10.303], [3.601, 2.792, 21.037], [5.351, 3.909, 21.318], [0.104, 5.319, 20.836], [5.344, 5.28, 22.787], [1.618, 2.042, 15.778], [7.274, 0.149, 18.637], [6.995, 5.676, 18.678], [7.104, 1.326, 22.428], [7.102, 0.069, 20.846], [5.043, 6.736, 18.432], [1.85, 0.029, 22.8], [3.501, 2.074, 15.135], [7.099, 8.043, 21.029], [7.047, 7.302, 17.37], [1.867, 9.326, 19.194], [5.322, 3.059, 15.445], [1.771, 8.002, 17.007], [3.495, 0.072, 18.648], [0.065, 5.439, 18.647], [1.862, 2.902, 17.532], [3.59, 5.32, 20.837], [8.552, 2.981, 17.369], [8.855, 3.907, 21.321], [8.848, 5.282, 22.788], [1.692, 1.323, 18.731], [5.341, 4.203, 19.196], [8.857, 0.03, 22.798], [5.352, 0.03, 22.801], [5.349, 9.16, 21.328], [3.592, 5.434, 18.757], [3.598, 0.068, 20.844], [3.697, 6.932, 16.039], [0.104, 2.792, 21.039], [3.595, 6.571, 22.422], [1.852, 3.91, 21.325], [0.138, 0.011, 18.767], [0.103, 0.07, 20.84], [0.098, 8.044, 21.032], [5.355, 2.472, 22.848], [1.844, 7.723, 22.851], [9.189, 1.329, 18.412], [8.878, 6.618, 18.875], [0.144, 9.326, 17.152], [3.603, 1.323, 22.428], [8.693, 2.13, 15.461], [0.036, 3.86, 17.276], [7.12, 4.443, 17.12], [1.854, 2.472, 22.855], [5.349, 7.72, 22.85], [8.799, 4.127, 19.173], [4.957, 9.29, 14.931], [7.096, 6.573, 22.417], [3.101, 3.776, 14.283], [7.094, 5.318, 20.832], [5.241, 8.047, 16.656], [8.85, 9.16, 21.324], [0.104, 1.321, 22.428], [6.817, 1.87, 17.832], [1.981, 6.604, 18.539], [8.937, 7.994, 17.318], [7.106, 2.793, 21.034], [8.845, 7.722, 22.849], [8.866, 9.325, 19.167], [1.813, 4.145, 19.235], [1.847, 9.16, 21.325], [3.597, 8.043, 21.038], [5.411, 9.838, 19.036], [3.471, 4.216, 17.125], [1.848, 5.28, 22.798], [8.853, 2.473, 22.855], [0.067, 6.74, 17.039], [0.097, 6.574, 22.422], [8.219, 3.696, 13.134], [1.546, 8.212, 15.025], [2.034, 4.702, 13.05], [7.73, 0.376, 15.278], [5.344, 3.072, 17.471], [10.463, 7.786, 13.985], [6.583, 2.95, 13.918], [8.857, 7.527, 15.231], [6.17, 6.968, 14.945], [7.543, 9.746, 16.851], [3.769, 0.688, 13.746], [3.205, 8.204, 13.695], [7.48, 9.062, 13.755], [3.842, 1.616, 17.328], [9.79, 2.74, 13.92], [4.616, 5.137, 15.044], [3.522, 9.176, 17.237]]}, "structure_after_r2SCAN": {"cell_angstrom": [10.5, 10.5, 28.0], "elements": "O Si O O O Si Si Si Si O O Si O O O O Si O O O O O O Si O Si O O O O O Si O O O O Si O O Si O O Si O Si Si O O O Si Si Si Si O Si Si O Si O O O Si Si O O O O O O O O O O Hf O O O Hf Hf Hf O O O Hf O O O O Hf Hf Hf Hf O Hf Hf O O O O O Hf Hf O O O Hf Hf Hf O O O O O O O Hf O O O O O O O Hf O O Hf Hf Hf O O Hf O O O O Hf O O O O O O Hf O O Mg Mg Mg Mg Mg O O O O Y O O Mg Y O", "tags": "10011101111111000001100011010111011110101011100001010001110100000111000122221112212121111111212211222121222122221112111221121212211122112211221211111111111111111", "positions_angstrom": [[5.218, 9.543, 12.188], [4.524, 10.298, 5.808], [1.972, 4.996, 6.354], [3.301, 10.487, 9.794], [0.95, 3.08, 12.618], [1.069, 2.273, 11.216], [3.104, 3.962, 6.925], [0.381, 6.013, 11.373], [5.913, 8.611, 11.022], [1.111, 9.242, 9.517], [8.035, 6.52, 12.863], [2.05, 9.901, 10.685], [6.403, 1.07, 13.778], [7.521, 2.562, 10.093], [4.598, 0.019, 7.446], [3.506, 0.895, 5.145], [0.924, 6.164, 6.82], [7.426, 4.479, 6.201], [9.435, 8.549, 8.518], [0.785, 6.232, 12.921], [7.508, 8.877, 11.1], [1.912, 10.171, 6.75], [0.801, 6.593, 8.389], [9.848, 1.529, 6.153], [2.453, 8.791, 11.744], [7.626, 7.527, 14.093], [3.828, 8.836, 5.584], [10.082, 2.331, 10.545], [4.62, 3.964, 6.257], [3.709, 6.175, 12.976], [1.754, 5.375, 10.706], [0.241, 7.923, 9.219], [3.237, 8.404, 8.103], [8.42, 0.786, 12.068], [4.206, 4.725, 10.819], [5.506, 7.076, 11.364], [5.252, 10.487, 13.538], [7.57, 10.186, 7.402], [9.647, 5.005, 11.32], [2.565, 8.672, 6.628], [9.901, 9.146, 12.57], [9.697, 3.078, 6.559], [8.681, 1.551, 10.624], [5.827, 4.775, 12.935], [8.2, 5.088, 12.068], [2.15, 1.126, 6.028], [9.974, 0.565, 7.466], [9.91, 5.659, 6.436], [6.497, 2.114, 6.789], [2.87, 4.409, 9.954], [7.138, 0.727, 6.218], [8.448, 9.605, 12.234], [8.919, 4.444, 6.907], [8.658, 4.427, 8.526], [4.135, 9.626, 8.731], [7.361, 4.067, 9.442], [5.397, 8.996, 9.544], [4.908, 5.672, 11.949], [6.092, 4.233, 8.404], [1.399, 0.71, 11.382], [2.488, 2.455, 6.924], [8.942, 10.105, 8.284], [6.124, 3.7, 6.86], [1.508, 7.546, 6.146], [8.492, 1.073, 5.373], [7.215, 5.029, 10.737], [8.71, 0.255, 9.699], [10.368, 7.316, 10.638], [3.309, 4.565, 8.39], [6.03, 0.002, 5.272], [0.724, 1.404, 5.296], [2.222, 2.949, 10.256], [3.674, 2.912, 20.764], [5.424, 4.029, 21.045], [0.177, 5.439, 20.564], [5.417, 5.4, 22.514], [1.691, 2.152, 15.516], [7.35, 0.261, 18.376], [7.074, 5.79, 18.424], [7.177, 1.446, 22.155], [7.174, 0.189, 20.573], [5.123, 6.858, 18.231], [1.923, 0.15, 22.527], [3.593, 2.136, 14.903], [7.171, 8.163, 20.756], [7.128, 7.437, 17.171], [1.93, 9.448, 18.92], [5.396, 3.127, 15.258], [1.853, 8.129, 16.805], [3.555, 0.202, 18.393], [0.145, 5.548, 18.379], [1.93, 3.027, 17.259], [3.662, 5.44, 20.564], [8.598, 3.088, 17.139], [8.927, 4.028, 21.048], [8.92, 5.402, 22.515], [1.749, 1.444, 18.451], [5.402, 4.316, 18.933], [8.929, 0.15, 22.525], [5.424, 0.151, 22.528], [5.421, 9.281, 21.055], [3.661, 5.56, 18.495], [3.671, 0.188, 20.571], [3.775, 7.059, 15.875], [0.176, 2.913, 20.766], [3.667, 6.691, 22.149], [1.924, 4.03, 21.052], [0.202, 0.139, 18.498], [0.176, 0.19, 20.567], [0.17, 8.164, 20.759], [5.428, 2.593, 22.575], [1.916, 7.843, 22.579], [9.244, 1.446, 18.175], [8.968, 6.725, 18.63], [0.209, 9.454, 16.891], [3.675, 1.443, 22.155], [8.744, 2.193, 15.278], [0.097, 3.969, 17.011], [7.175, 4.574, 16.857], [1.927, 2.592, 22.582], [5.422, 7.84, 22.577], [8.86, 4.244, 18.908], [5.059, 9.449, 14.784], [7.169, 6.693, 22.144], [3.239, 3.836, 14.059], [7.167, 5.439, 20.56], [5.326, 8.19, 16.489], [8.922, 9.281, 21.051], [0.176, 1.442, 22.155], [6.87, 1.996, 17.638], [2.048, 6.724, 18.33], [9.024, 8.108, 17.097], [7.178, 2.914, 20.761], [8.917, 7.843, 22.576], [8.947, 9.44, 18.909], [1.892, 4.255, 18.966], [1.92, 9.281, 21.052], [3.67, 8.164, 20.765], [5.482, 9.931, 18.748], [3.535, 4.342, 16.864], [1.921, 5.401, 22.526], [8.925, 2.593, 22.582], [0.164, 6.854, 16.798], [0.17, 6.695, 22.149], [8.308, 3.792, 13.041], [1.64, 8.333, 14.83], [2.112, 4.766, 12.909], [7.804, 0.446, 15.009], [5.405, 3.174, 17.247], [10.563, 7.852, 13.827], [6.659, 3.042, 13.752], [8.932, 7.605, 15.045], [6.221, 7.104, 14.769], [7.627, 9.861, 16.604], [3.81, 0.748, 13.504], [3.336, 8.287, 13.572], [7.559, 9.158, 13.611], [3.901, 1.74, 17.087], [9.896, 2.859, 13.827], [4.697, 5.221, 14.911], [3.581, 9.331, 16.985]]}, "run_times": ["melt and quench of 2 cells with the learned potential PET-MAD, 64 runs (161 atoms): 2,203 to 5,291 s each on 4 vCPUs (AMD EPYC, Intel Xeon).", "r²SCAN relaxation, 128 runs (161 atoms): 107 to 1,640 s each on 16 vCPUs (AMD EPYC, Intel Xeon).", "HSE06 single point, 4 runs (161 atoms): 355 to 599 s each on 16 vCPUs (AMD EPYC)."]}